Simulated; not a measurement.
{"formula": "IrSe2F", "space_group": "C2/m", "property": "orbital make-up of the electronic states", "method": {"name": "r²SCAN, with Löwdin's projections of the states", "program": "our DFT code", "known_error": "In our tests on 61 crystals, our DFT code and VASP agreed within 0.05 eV on a centre and 1 point on a share nine times in ten, but another choice of orbitals often changes a share by 10 to 60% of itself, and typically moves a centre by 0.1 eV, or by 0.3 for an early metal's d and 0.7 for a metal's p."}, "notes": ["Our DFT code projects the states on free atoms' orbitals, made orthogonal by Löwdin's method, and our own script averages over energy, so counts and shares are approximate.", "A shell's centre is the mean energy of the middle 80% of its filled states, over all its element's atoms, and its marks are the means around their 10% and 90% points. Its count includes its share of the bonds, so a formally empty shell has one too.", "What a shell has below the lowest energy that is counted, as in the 2s bands of N, O and F, is left out, so its count can be short.", "Energies are from the valence-band top, and states are counted down to −12 eV. A shell may have gaps between its marks, so its centre is a mean and needn't be a level. Weight in a distant band can pull a mark far out, and the centre too.", "The shares of the highest filled and the lowest empty state are means over any states that are degenerate with them. Those within 0.3 eV can differ, since a flatter band nearby can outweigh that state.", "The rest of the states lies in shells that aren't named, such as most elements' outer s, or in no orbital, as between the atoms. Most metals' empty p shells aren't projected on, so their neighbours' counts and shares take in part of that weight.", "These states are calculated without spin–orbit coupling, which would split Ir 5d and Se 4p."], "caution": "The crystal's structure or ground state is in some doubt; see the notes after the results.", "values": {"filled_shells": {"Ir 5d": {"electrons_per_atom": 7.5, "centre_eV": -2.89, "lower_mark_eV": -6.2, "upper_mark_eV": -0.9}, "Se 4p": {"electrons_per_atom": 3.9, "centre_eV": -3.86, "lower_mark_eV": -6.3, "upper_mark_eV": -1.0}, "F 2p": {"electrons_per_atom": 5.6, "centre_eV": -5.55, "lower_mark_eV": -7.1, "upper_mark_eV": -2.9}}, "shares_within_0.3_eV_of_the_valence_band_top_percent": {"Se 4p": 53, "Ir 5d": 40, "F 2p": 3, "the rest": 4}, "shares_within_0.3_eV_of_the_conduction_band_bottom_percent": {"Ir 5d": 49, "Se 4p": 37, "F 2p": 4, "the rest": 10}, "shares_of_the_highest_filled_state_percent": {"Se 4p": 55, "Ir 5d": 40, "F 2p": 1, "the rest": 4}, "shares_of_the_lowest_empty_state_percent": {"Ir 5d": 62, "Se 4p": 25, "F 2p": 4, "the rest": 10}}, "structure": {"cell": {"a": 6.449, "b": 10.098, "c": 4.635, "beta": 95.23}, "sites": [["Ir", "4g", 0, 0.1685, 0], ["Se", "8j", 0.1952, 0.328, 0.291], ["F", "4i", 0.1374, 0, 0.2235]], "relaxed_in": "r²SCAN", "starting_structure": "a calculated one from the Alexandria database"}, "ground_state": {"method": "r²SCAN", "program": "our DFT code", "energy_above_hull_meV_per_atom": 34, "magnetic_order": "none"}, "notes_on_the_results": {"notes": ["The remaining notes are on the crystal's structure and ground state.", "In r²SCAN, a gap as narrow as this crystal's is often half the real one, or less."]}, "run_times": {"this_property": ["Our DFT code, r²SCAN single point with density of states (8 atoms, 252 k-points, 1,200-point k-mesh for the density of states): 18 s on 16 vCPUs (AMD EPYC)."]}}